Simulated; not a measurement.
{"formula": "ZnBeTe2", "space_group": "P-4m2", "property": "Bader charges", "method": {"name": "r²SCAN+rVV10, with Bader's analysis of the density", "program": "our DFT code", "known_error": "In our tests on over 100 crystals, our DFT code's and VASP's mean charges of an element differed by 0.01 e in the median, and by about 0.3 e at most, in perchlorates, where our DFT code's match a calculation with all the electrons."}, "notes": ["A Bader charge is not an oxidation state: in a salt it's usually smaller, and in an alloy it also counts how the atoms share the space.", "Our own script averages the atoms' charges, and gives any maximum of the density on a bond between two like atoms of a non-metal or metalloid to those atoms.", "The values leave out spin–orbit coupling.", "The remaining notes are on the crystal's structure and ground state.", "The gap in r²SCAN+rVV10 is typically 20 to 30% too narrow, by our tests.", "With spin–orbit coupling a gap in r²SCAN+rVV10 is usually too narrow, so it needn't be nearer the real one than the gap without."], "structure": {"cell": {"a": 4.132, "c": 5.899}, "sites": [["Zn", "1a", 0, 0, 0], ["Be", "1c", 0.5, 0.5, 0.5], ["Te", "2g", 0, 0.5, 0.2703]], "relaxed_in": "r²SCAN+rVV10", "starting_structure": "a calculated one, made by putting other elements into a structure from the Materials Project or the Crystallography Open Database and relaxing it with the learned potential PET-OMat"}, "values": {"mean_charges_e": {"Zn": 0.57, "Be": 1.55, "Te": -1.06}, "mean_basin_volumes_Å3": {"Zn": 16.4, "Be": 3.2, "Te": 40.6}}, "ground_state": {"method": "r²SCAN+rVV10", "program": "our DFT code", "energy_above_hull_meV_per_atom": 18, "magnetic_order": "none"}, "run_times": {"this_property": ["Our DFT code, r²SCAN+rVV10 single point with Bader charges (4 atoms, 392 k-points): 12 s on 4 vCPUs (AMD EPYC)."]}}